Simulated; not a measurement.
{"material": "amorphous Ca₀.₆La₀.₄O₁.₂ on 4H-SiC", "family": "amorphous insulators on GaN and silicon carbide", "design": {"channel": "4H-SiC", "host": "Ca", "guest": "La", "share": 0.4, "nitrogen": 0}, "what": "band alignment of amorphous Ca₀.₆La₀.₄O₁.₂ on 4H-SiC(0001)", "method": "The line-up is the mean of 10 stacks in r²SCAN, and the insulator's edges are the median of 6 vibrating cells in dielectric-dependent PBE0. All were quenched with the learned potential PET-MAD. The channel's edges are HSE06's, with spin–orbit coupling. The code is our DFT code, but for the channel's lattice and spin–orbit shift and the permittivity, which are VASP's. The interfaces are abrupt, with no interlayer. A stack has a gap if r²SCAN gives it over 0.3 eV at its one k-point. The others are averaged in, and the barriers are unsound if they are the majority. The optical permittivity is from r²SCAN in VASP.", "check_against_measurements": {"summary": "Barriers for holes were compared with 18 photoemission values from three groups, mostly of simple oxides on GaN. A change of insulator within one group's values was 0.63 eV off, against 1.03 eV for predicting no change, but among the metal oxides alone it was hardly better than predicting no change. Barriers for electrons failed the same check (1.6 eV off, no better than no change), and oxynitrides, the interface's own dipole and the other properties are unchecked.", "properties": {"barrier for holes": {"bar": "missed, with an error in a change of 0.63 eV, where 0.5 was allowed and predicting no change gives 1.03", "least_change_taken_as_resolved": "0.65 eV"}}, "failed": {"barrier for electrons": "an error in a change of 1.63 eV, against a bar of 0.50 and 1.60 for predicting no change"}}, "known_limit": "Against 12 measured cases on GaN and SiC, ten of this method's conduction edges were within about 0.8 eV, as often high as low. MgO's was about 3 eV too low, and that of an oxide of Al and Ti 1.5 eV too high. So a change in the barrier for electrons between insulators was no better than predicting none.", "caveats": ["By our own rule, a cell is partly crystallised if its cations' strongest Bragg peak is over half a perfect crystal's. Glassy ones have 0.15 to 0.4 of it, and some lie between.", "The hybrid's gaps of these glasses can miss those of real films by about 2 eV either way. Silica's is 9.9 eV against a measured 8.9 (Afanas'ev and Stesmans, 2000), and MgO's barriers on GaN are 2.3 eV for holes and 0.1 for electrons, against a measured 1.2 and 2.8 (Supardan and colleagues, 2019)."], "percent_of_stacks_with_a_gap": 90.0, "channel_gap_ev": 3.137, "values": {"electron_barrier_ev": -0.536, "hole_barrier_ev": 2.083, "insulator_gap_ev": 4.684, "density_g_cm3": 4.189, "optical_permittivity": 3.529}, "standard_errors_of_sampling": {"electron_barrier_ev": 0.254, "hole_barrier_ev": 0.211, "insulator_gap_ev": 0.147, "density_g_cm3": 0.066, "optical_permittivity": 0.051}, "partly_crystallised_but_counted_with_the_rest": {"stacks": "0 of 10", "cells_of_the_glass": "0 of 6"}, "definitions": "The barrier for holes is the channel's valence edge less the insulator's, and that for electrons is the insulator's conduction edge less the channel's. By our own rule, the glass's valence edge passes over one filled level for every 20 anions, which in oxides usually puts it 0.2 to 0.7 eV under the highest, and with nitrogen can put it further. Its conduction edge passes over up to as many empty levels that are spread over fewer than ten atoms.", "run_times": ["r²SCAN and HSE06 on the channel's crystal in our DFT code (8 atoms): 8 s on 16 vCPUs (Intel Xeon).", "melt, quench and vibrations of the glass with PET-MAD, 6 runs (99 atoms): 1,885 to 1,964 s each on 4 vCPUs (AMD EPYC).", "r²SCAN relaxation of the glass in our DFT code, 6 runs (99 atoms): 185 to 927 s each on 16 vCPUs (AMD EPYC, Intel Xeon).", "levels of the glass in our DFT code, once with HSE06 and twice with dielectric-dependent PBE0, 6 runs (99 atoms): 221 to 698 s each on 16 vCPUs (AMD EPYC).", "melt and quench of the insulator on the channel with PET-MAD, 10 runs (279 atoms): 1,130 to 1,645 s each on 16 vCPUs (AMD EPYC, Intel Xeon).", "r²SCAN relaxation of the stack in our DFT code, 10 runs (375 atoms): 328 to 1,493 s each on 16 vCPUs (Intel Xeon)."]}